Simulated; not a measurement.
{"formula": "SnS2", "space_group": "R-3m", "property": "Seebeck coefficient against doping and temperature", "of": {"carriers": "holes"}, "method": {"name": "Boltzmann equation at a constant relaxation time, on HSE06's bands with spin–orbit coupling", "program": "The DFT code and BoltzTraP2 26.3.1", "known_error": "In our only tests with gaps over 1 eV in r²SCAN, on three oxides and TiCoSb, whose gaps reach 2.2 eV, it fell short of all 14 measured coefficients, typically by a third. Our tests had bands that were fitted to HSE06's levels at fewer k-points. Our checks add no k-points between the lines that a note describes, so a value can occasionally be off by several times what they show, above all where many bands cross near an edge, as in a supercell."}, "notes": ["Each mass is that of one parabolic band with as many holes and the same conductivity or Seebeck coefficient.", "The values without an axis are for grains of all orientations side by side.", "While one sign of carrier conducts, the coefficient depends on how the relaxation time changes with energy, and not on its length. The second set of values has scattering in proportion to the density of states, which in doped crystals missed measurements by more, nearly always falling short, and sometimes had the wrong sign.", "Doping only moves the Fermi level in the static crystal's bands, which is crude at 10²¹ per cm³. Phonon drag and polarons are left out, and whether the crystal can be so doped or so heated isn't calculated.", "The remaining notes are on the crystal's structure and ground state.", "The gap in r²SCAN+rVV10 is typically 20 to 30% too narrow, by our tests."], "caution": "Some of these results are doubtful; see the notes after them.", "structure": {"cell": {"a": 3.661, "c": 53.699}, "sites": [["Sn", "3a", 0, 0, 0], ["Sn", "6c", 0, 0, 0.4445], ["S", "6c", 0, 0, 0.1385], ["S", "6c", 0, 0, 0.2494], ["S", "6c", 0, 0, 0.3606]], "relaxed_in": "r²SCAN+rVV10", "starting_structure": "a calculated one from the Materials Cloud three-dimensional crystals database, as copied in the data set Massive Atomic Diversity"}, "values": {"net_doping_per_cm3": [1e+18, 1e+19, 1e+20, 1e+21], "seebeck_coefficient_microvolt_per_K": {"300 K": [715, 517, 319, 132], "600 K": [801, 603, 405, 215], "900 K": [855, 656, 458, 264]}, "seebeck_coefficient_with_scattering_by_density_of_states_microvolt_per_K": {"300 K": [689, 490, 292, 100], "600 K": [759, 561, 363, 171], "900 K": [812, 613, 416, 223]}, "seebeck_coefficient_by_axis_microvolt_per_K": {"a": {"300 K": [760, 562, 364, 174], "600 K": [838, 639, 441, 244], "900 K": [877, 679, 481, 283]}, "c": {"300 K": [688, 490, 291, 95], "600 K": [761, 562, 365, 174], "900 K": [820, 621, 424, 232]}}, "conductivity_over_relaxation_time_1e18_per_ohm_m_s": {"300 K": [0.017, 0.17, 1.7, 16], "600 K": [0.015, 0.14, 1.4, 14], "900 K": [0.013, 0.13, 1.3, 12]}, "conductivity_over_relaxation_time_by_axis_1e18_per_ohm_m_s": {"a": {"300 K": [0.0097, 0.097, 0.99, 11], "600 K": [0.011, 0.11, 1.2, 12], "900 K": [0.012, 0.12, 1.2, 12]}, "c": {"300 K": [0.033, 0.33, 3.2, 25], "600 K": [0.021, 0.21, 2.0, 17], "900 K": [0.015, 0.15, 1.5, 14]}}, "fermi_level_below_the_valence_band_top_eV": {"300 K": [-0.16, -0.1, -0.04, 0.04], "600 K": [-0.37, -0.25, -0.13, 0.0], "900 K": [-0.6, -0.42, -0.24, -0.05]}, "conductivity_mass_in_electron_masses": {"300 K": [1.6, 1.6, 1.6, 1.8], "600 K": [1.9, 1.9, 2.0, 2.1], "900 K": [2.2, 2.2, 2.2, 2.3]}, "seebeck_mass_in_electron_masses": {"300 K": [5.6, 5.6, 5.5, 5.1], "600 K": [5.4, 5.4, 5.4, 5.5], "900 K": [5.5, 5.5, 5.5, 5.5]}, "highest_power_factor_over_relaxation_time_1e10_W_per_m_K2_s": {"300 K": 28, "600 K": 63, "900 K": 87}, "doping_at_that_power_factor_per_cm3": {"300 K": 6e+20, "600 K": 1e+21, "900 K": 1e+21}, "seebeck_coefficient_at_that_power_factor_microvolt_per_K": {"300 K": 166, "600 K": 215, "900 K": 264}, "gap_of_these_bands_eV": 2.26}, "ground_state": {"method": "r²SCAN+rVV10", "program": "dft", "energy_above_hull_meV_per_atom": 0, "magnetic_order": "none"}, "notes_on_the_results": {"notes": ["HSE06's levels were calculated at every k-point. A rough fit to them, from r²SCAN's bands, served only to choose the first of those k-points.", "The bands have a gap of 2.26 eV, against a gap of 1.71 eV in r²SCAN with spin–orbit coupling.", "The sums count the calculated bands' states within 1.2 eV of the band edges, with BoltzTraP2's limit on the Fermi function's argument (fd._FD_XMAX) set to 60. For the second set, our script finds the mean squared velocity at each energy in bins of 0.005 meV, on up to eight randomly shifted k-meshes.", "BoltzTraP2 interpolated the bands from 1,025 k-points that symmetry leaves distinct, and misses further points near the edges by about 2 meV. The crystal's lattice planes lie up to 17.9 Å apart, so each k-point near a band edge was put on a line of 16 across the zone, at right angles to those planes. As a check, the sums were repeated with lines of half as many, and with a Fourier series that is smoother from one line to the next, each time with other random shifts. That changes the given tables of Seebeck coefficients and conductivities by 4% or less, with a coefficient's size taken as at least 86 μV/K and at most 500.", "The highest power factor is sought among the dopings of 10¹⁷ to 10²¹ per cm³ that give the coefficient the carriers' own sign, and leave the Fermi level within 0.5 eV of the gap. At 600 and 900 K it is still rising at one of those limits."]}, "run_times": {"this_property": ["r²SCAN single point, 2 runs (9 atoms): 4 s (49 k-points) and 8 s (200 k-points) on 4 vCPUs (AMD EPYC).", "r²SCAN single point with band energies, 2 runs (9 atoms, 49 k-points): 6 s (bands at 28 k-points) and 8 s (bands at 39 k-points) on 4 vCPUs (AMD EPYC).", "r²SCAN+SOC single point with band energies, 4 runs (9 atoms, 49 k-points): from 10 s (bands at 28 k-points) to 28 s (bands at 167 k-points) on 16 vCPUs (AMD EPYC), summing to 68 s.", "r²SCAN+SOC single point with band energies, 2 runs (9 atoms, 49 k-points): 9 s (bands at 5 k-points) and 10 s (bands at 6 k-points) on 4 vCPUs (AMD EPYC).", "Gaussian-process model of a hybrid's correction to the bands, 4 runs: 1 to 3 s each on 4 vCPUs (Intel Xeon), summing to 8 s.", "HSE06+SOC single point with band energies, 10 runs (9 atoms, 25 k-points, light settings): from 56 s (bands at 18 k-points) to 15 min (bands at 179 k-points) on 16 vCPUs, summing to 69 min.", "BoltzTraP2, band interpolation and Boltzmann transport, 3 runs (9 atoms, 17 bands): from 29 s (517 irreducible k-points) to 70 s (1,025 irreducible k-points) on 4 vCPUs (AMD EPYC), summing to 2.7 min.", "Together these used 19 vCPU-hours."]}}